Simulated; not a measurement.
{"formula": "Ba3Pd2Sb3", "space_group": "Cmcm", "property": "relaxed structure and formation energy", "method": {"name": "r²SCAN+rVV10", "program": "dft"}, "notes": ["A learned potential took the relaxation's first steps, and DFT finished it. No distortion of lower symmetry was looked for, except any that an order of spins or orbitals brings, so the crystal may be unstable against one.", "The values with spin–orbit coupling rest on a further run, with no atom moved. All the others leave it out.", "The hull is built from a list of measured and predicted phases of these elements, in the same method. Most of those were relaxed by a learned potential and then loosely by DFT, which in a few left the potential's cell as it was.", "In our tests the cohesive energies of 22 transition metals missed by 0.4 eV per atom on average, and a compound carries its elements' errors in proportion.", "The states at the Fermi level are averaged over about 0.1 eV.", "A label such as Ba1 counts that element's sites, in the structure's order.", "The formation energy is relative to bcc Ba, fcc Pd (ferromagnetic in r²SCAN+rVV10, unlike the real metal; the moments lower that metal by about 10 meV per Pd atom) and rhombohedral Sb."], "structure": {"cell": {"a": 4.717, "b": 12.525, "c": 16.478}, "sites": [["Ba", "4c", 0, 0.1416, 0.25], ["Ba", "8f", 0, 0.4276, 0.1043], ["Pd", "8f", 0, 0.2758, 0.5978], ["Sb", "4c", 0, 0.8385, 0.25], ["Sb", "8f", 0, 0.1526, 0.0408]], "relaxed_in": "r²SCAN+rVV10", "before_relaxation": {"source": "a calculated one from the Alexandria database", "space_group": "Cmcm", "cell": {"a": 4.774, "b": 12.665, "c": 16.695}, "sites": [["Ba", "4c", 0, 0.1413, 0.25], ["Ba", "8f", 0, 0.4253, 0.1053], ["Pd", "8f", 0, 0.2771, 0.5979], ["Sb", "4c", 0, 0.836, 0.25], ["Sb", "8f", 0, 0.1519, 0.0397]]}}, "values": {"formation_energy_eV_per_atom": -1.013, "energy_above_hull_meV_per_atom": 69, "cohesive_energy_eV_per_atom": 4.01, "band_gap_eV": 0.0, "states_at_fermi_level_per_eV_per_atom": 0.42, "unenhanced_sommerfeld_coefficient_mJ_per_K2_per_mol_of_atoms": 0.99, "density_g_per_cm3": 6.75, "volume_Å3_per_atom": 30.43, "magnetic_order": "none", "formation_energy_with_spin_orbit_eV_per_atom": -1.013, "band_gap_with_spin_orbit_eV": 0.0, "states_at_fermi_level_with_spin_orbit_per_eV_per_atom": 0.42, "dimensions_of_bonding": 3, "is_polar": false, "nearest_neighbours_Å": {"Pd–Sb": 2.69, "Ba–Sb": 3.41, "Ba–Pd": 3.47}, "neighbours": {"Ba1": "5 Sb (2 at 3.41, 2 at 3.45 and 1 at 3.80 Å), 4 Pd at 3.59 Å and 6 Ba (4 at 4.30 and 2 at 4.31 Å)", "Ba2": "4 Pd (2 at 3.47, 1 at 3.72 and 1 at 3.83 Å), 7 Sb at 3.51 to 3.82 Å and 4 Ba (1 at 3.89, 2 at 4.30 and 1 at 4.31 Å)", "Pd": "4 Sb (2 at 2.69, 1 at 2.76 and 1 at 2.89 Å) and 5 Ba (2 at 3.47, 2 at 3.59 and 1 at 3.72 Å)", "Sb1": "2 Pd at 2.89 Å (121° apart) and 7 Ba (2 at 3.41, 4 at 3.55 and 1 at 3.80 Å)", "Sb2": "3 Pd (2 at 2.69 and 1 at 2.76 Å), 6 Ba at 3.45 to 3.82 Å and 2 Sb at 3.65 Å"}, "lowest_mixture_of_other_formulas": [{"formula": "BaPdSb", "space_group": "P-6m2", "share_of_atoms": 0.375, "formation_energy_eV_per_atom": -1.019, "structure_is_by_analogy": true}, {"formula": "Ba3Pd4Sb4", "space_group": "C2/m", "share_of_atoms": 0.344, "formation_energy_eV_per_atom": -0.958, "structure_is_from": "Alexandria"}, {"formula": "Ba5Sb4", "space_group": "Cmce", "share_of_atoms": 0.281, "formation_energy_eV_per_atom": -1.316, "structure_is_from": "the Materials Project"}], "energy_above_that_mixture_meV_per_atom": 69}, "notes_on_the_results": {"notes": ["Another structure of this formula, one from Alexandria in space group Cmcm too but with its atoms arranged differently, lies 49 meV per atom below the crystal. That structure has a formation energy of −1.061 eV per atom and 31.4 Å³ per atom, and is listed with 16 atoms in its primitive cell. On its own mesh of k-points, that structure's gap is zero in r²SCAN+rVV10.", "No lower state came from starting with parallel or opposed spins."], "on_the_method": {"known_error": "On compounds with a large volume per atom in our tests, it missed measured formation enthalpies by 0.06 eV per atom and volumes by 1.7% on average. Its competing phases and elements may have used any of our builds. Put on one zero, their energies agreed within 0.13 meV per atom in nine of ten, but about one magnetic run in fifty ended in another state."}}, "run_times": {"relaxation_and_ground_state": ["The learned potential PET-MAD, first guess at the structure, which DFT may not use (16 atoms): 11 s on 4 vCPUs (AMD EPYC).", "r²SCAN+rVV10 single point (16 atoms, 24 k-points, spin-polarised): 43 s on 4 vCPUs (Intel Xeon).", "r²SCAN+rVV10 single point, 10 runs: from 8 s to 38 s (both of those: 16 atoms, 80 k-points, spin-polarised, light settings) on 16 vCPUs, summing to 3.1 min.", "r²SCAN+rVV10 relaxation (16 atoms, 96 k-points, 5 steps): 27 s on 16 vCPUs (Intel Xeon).", "r²SCAN+rVV10 single point with band energies (16 atoms, 120 k-points, bands at 112 k-points): 29 s on 16 vCPUs (Intel Xeon).", "r²SCAN+rVV10 single point with density of states (16 atoms, 54 k-points, 432-point k-mesh for the density of states): 31 s on 16 vCPUs (Intel Xeon).", "r²SCAN+rVV10+SOC single point with density of states (16 atoms, 54 k-points, 432-point k-mesh for the density of states): 96 s on 16 vCPUs (Intel Xeon).", "Together these used 1.7 vCPU-hours."]}}